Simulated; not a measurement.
{"formula": "Ba3Sc2O5Te", "space_group": "P4/mmm", "property": "phonon spectrum", "method": {"name": "harmonic phonons by finite displacements in r²SCAN", "program": "The DFT code for the forces and phonopy 4.13 for the interpolation, with our own scripts for the force constants and sums", "known_error": "In our tests of r²SCAN on insulators without moments, the highest optical frequency at Γ, without any longitudinal shift, was typically 1.3% from the measured one (91 crystals) and the entropy at 298 K 1.2% (62), with nine in ten within about 6 and 4%, but one soft polar mode was 30% too low."}, "notes": ["The force constants are from frozen waves at 12 distinct wavevectors, on a superlattice that is at least 16 Å across.", "The LO–TO splitting is from Born charges and ε∞ found by perturbation theory with r²SCAN.", "The optical frequencies at Γ are without the shift of the longitudinal modes.", "The sums over the modes are given whether or not the crystal survives to each temperature, and leave out anharmonicity and thermal expansion.", "An instability between the calculated wavevectors could be missed, as could a weak one to a uniform strain.", "The Debye temperature is that of a Debye spectrum with the same mean frequency, and can lie far from the usual one, which rests on the sound waves.", "The dispersion's lines are in the reciprocal axes of the conventional cell, and run from Γ up to the wave that doubles the primitive cell. A point with * is interpolated, which is least sure for the lowest branches, and can make a real mode imaginary. At ζ = 0 the longitudinal modes have their shift for that direction.", "The values leave out spin–orbit coupling.", "The remaining notes are on the crystal's structure and ground state.", "The gap in r²SCAN is typically 20 to 30% too narrow, by our tests.", "With spin–orbit coupling a gap in r²SCAN is usually too narrow, so it needn't be nearer the real one than the gap without."], "values": {"has_imaginary_modes": false, "highest_frequency_cm-1": 788, "optical_frequencies_at_gamma_cm-1": [66, 66, 70, 72, 72, 100, 100, 120, 135, 151, 151, 153, 177, 177, 216, 232, 242, 242, 277, 277, 278, 278, 278, 339, 420, 420, 423, 423, 487, 725], "highest_longitudinal_frequency_at_gamma_cm-1": 788, "frequencies_at_zone_boundary_cm-1": {"Z": [35, 35, 44, 44, 51, 64, 78, 78, 103, 103, 130, 135, 150, 150, 177, 177, 177, 216, 231, 242, 242, 276, 277, 277, 278, 278, 420, 420, 423, 423, 434, 487, 788], "X": [58, 62, 73, 82, 84, 91, 93, 96, 96, 106, 121, 134, 158, 164, 173, 211, 225, 258, 263, 264, 273, 290, 314, 318, 342, 383, 388, 395, 415, 452, 493, 569, 718], "R": [62, 64, 73, 82, 84, 93, 94, 96, 99, 102, 122, 125, 157, 169, 173, 211, 225, 257, 263, 265, 272, 299, 314, 318, 345, 383, 387, 388, 412, 454, 493, 566, 722], "M": [63, 70, 73, 73, 93, 93, 105, 113, 113, 113, 113, 113, 133, 133, 178, 185, 212, 249, 249, 291, 291, 343, 343, 369, 371, 371, 388, 391, 421, 437, 533, 625, 719], "A": [67, 73, 75, 75, 92, 92, 97, 106, 106, 118, 124, 124, 129, 129, 178, 185, 219, 248, 248, 292, 292, 343, 343, 362, 371, 371, 388, 391, 423, 435, 534, 622, 723]}, "dispersion_cm-1": {"(ζ, 0, 0)": {"ζ = 0": [0, 0, 0, 66, 70, 72, 72, 74, 100, 100, 120, 135, 151, 153, 169, 177, 177, 216, 232, 242, 242, 277, 277, 278, 278, 339, 390, 420, 420, 423, 487, 512, 725], "ζ = 1/4": [49, 59, 61, 70, 79, 86, 86, 96, 102, 102, 105, 125, 158, 162, 177, 196, 229, 231, 232, 242, 255, 289, 291, 305, 321, 368, 406, 409, 414, 435, 461, 562, 724], "ζ = 1/2": [58, 62, 73, 82, 84, 91, 93, 96, 96, 106, 121, 134, 158, 164, 173, 211, 225, 258, 263, 264, 273, 290, 314, 318, 342, 383, 388, 395, 415, 452, 493, 569, 718]}, "(ζ, ζ, 0)": {"ζ = 0": [0, 0, 0, 66, 70, 72, 72, 74, 100, 100, 120, 135, 151, 153, 169, 177, 177, 216, 232, 242, 242, 277, 277, 278, 278, 339, 390, 420, 420, 423, 487, 512, 725], "ζ = 1/4": [57, 60, 65, 81, 85, 90, 90, 95, 110, 111, 114, 117, 142, 168, 175, 208, 218, 234, 253, 268, 270, 305, 305, 318, 329, 396, 398, 402, 410, 427, 493, 594, 723], "ζ = 1/2": [63, 70, 73, 73, 93, 93, 105, 113, 113, 113, 113, 113, 133, 133, 178, 185, 212, 249, 249, 291, 291, 343, 343, 369, 371, 371, 388, 391, 421, 437, 533, 625, 719]}, "(0, 0, ζ)": {"ζ = 0": [0, 0, 0, 66, 66, 72, 72, 97, 100, 100, 120, 135, 151, 151, 174, 177, 177, 216, 232, 242, 242, 277, 277, 278, 278, 278, 420, 420, 423, 423, 434, 487, 788], "ζ = 1/4*": [20, 20, 29, 57, 57, 76, 76, 83, 102, 102, 126, 135, 151, 151, 175, 177, 177, 216, 231, 242, 242, 277, 277, 277, 278, 278, 420, 420, 423, 423, 434, 487, 788], "ζ = 1/2": [35, 35, 44, 44, 51, 64, 78, 78, 103, 103, 130, 135, 150, 150, 177, 177, 177, 216, 231, 242, 242, 276, 277, 277, 278, 278, 420, 420, 423, 423, 434, 487, 788]}}, "density_of_states": {"bin_width_cm-1": 40, "percent_of_modes": [1, 12, 21, 7, 6, 7, 8, 9, 5, 7, 7, 2, 2, 1, 2, 1, 0, 0, 3, 0]}, "mean_frequency_cm-1": 245, "mean_frequency_by_element_cm-1": {"Ba": 100, "Sc": 289, "O": 345, "Te": 90}, "debye_temperature_of_the_mean_frequency_K": 470, "widest_gap_cm-1": 93, "branch_groups": [{"branches": 32, "range_cm-1": [0, 625], "kinetic_energy_percent": {"O": 44, "Ba": 28, "Sc": 18}}, {"branches": 1, "range_cm-1": [718, 788], "kinetic_energy_percent": {"O": 91}}], "zero_point_energy_meV_per_atom": 45.6, "vibrational_free_energy_meV_per_atom": {"50 K": 45, "100 K": 42, "200 K": 26, "298 K": 1, "600 K": -116, "1000 K": -329}, "vibrational_entropy_J_per_K_mol_atoms": {"50 K": 3.2, "100 K": 9.6, "200 K": 20.4, "298 K": 28.6, "600 K": 44.6, "1000 K": 57.1}, "isochoric_heat_capacity_J_per_K_mol_atoms": {"50 K": 6.2, "100 K": 12.3, "200 K": 18.9, "298 K": 21.6, "600 K": 24.0, "1000 K": 24.6}, "isochoric_specific_heat_at_298_K_J_per_g_K": 0.335, "mean_on_site_force_constant_N_per_m": {"Ba": 98, "Sc": 256, "O": 135, "Te": 68}, "rms_displacement_along_one_axis_at_298_K_Å": {"Ba": 0.089, "Sc": 0.071, "O": 0.097, "Te": 0.096}, "rms_displacement_along_one_axis_at_0_K_Å": {"Ba": 0.038, "Sc": 0.04, "O": 0.062, "Te": 0.04}, "rms_displacement_by_axis_at_298_K_Å": {"Ba": {"c": 0.095, "perpendicular to c": 0.086}, "Sc": {"c": 0.074, "perpendicular to c": 0.069}, "O": {"c": 0.107, "perpendicular to c": 0.091}, "Te": {"c": 0.114, "perpendicular to c": 0.086}}}, "structure": {"cell": {"a": 4.211, "c": 11.828}, "sites": [["Ba", "1a", 0, 0, 0], ["Ba", "2g", 0, 0, 0.3321], ["Sc", "2h", 0.5, 0.5, 0.1663], ["O", "1c", 0.5, 0.5, 0], ["O", "4i", 0, 0.5, 0.1886], ["Te", "1d", 0.5, 0.5, 0.5]], "relaxed_in": "r²SCAN", "starting_structure": "a calculated one, made by putting other elements into a structure from the Materials Project or the Crystallography Open Database and relaxing it with the learned potential PET-OMat"}, "ground_state": {"method": "r²SCAN", "program": "dft", "energy_above_hull_meV_per_atom": 0, "magnetic_order": "none"}, "notes_on_the_results": {"notes": ["The zone's boundary is listed only where a wave doubles the cell. The softest mode there has 72% of its kinetic energy on Ba, 16% on Sc and 12% on O, and moves the atoms mostly perpendicular to c. Ba moves furthest."]}, "run_times": {"this_property": ["r²SCAN single point, 13 runs (11 atoms, 128 k-points): 12 to 31 s each on 4 vCPUs (AMD EPYC), summing to 5.6 min.", "r²SCAN single point, 57 runs: from 16 s (22 atoms, 64 k-points) to 62 s (44 atoms, 32 k-points) on 16 vCPUs (AMD EPYC), summing to 32 min.", "r²SCAN DFPT permittivity and Born charges with their ground state (11 atoms, 100 k-points, further k-points of its own for the field's response): 16 s on 16 vCPUs (AMD EPYC).", "phonopy, phonon spectrum and thermal properties from given force constants (11 atoms): 2 s on 4 vCPUs (AMD EPYC).", "phonopy, phonon density of states from given force constants (11 atoms): 2 s on 4 vCPUs (AMD EPYC).", "phonopy, phonon dispersion from given force constants (11 atoms): 2 s on 4 vCPUs (AMD EPYC).", "Together these used 8.9 vCPU-hours."]}}